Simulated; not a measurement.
{"formula": "Na2In2B2P4O16(OH)2", "space_group": "P2_1/c", "property": "a calculation that gave no result", "of": {"calculation": "Bader's analysis"}, "method": {"name": "Bader's analysis, for the crystal as relaxed in r²SCAN", "program": "dft"}, "notes": ["The remaining notes are on the crystal's structure and ground state.", "The gap in r²SCAN is typically 20 to 30% too narrow, by our tests."], "structure": {"cell": {"a": 5.156, "b": 16.977, "c": 9.001, "beta": 121.87}, "sites": [["Na", "4e", 0.0162, 0.1685, 0.1583], ["In", "4e", 0.4883, 0.6594, 0.8096], ["H", "4e", 0.6297, 0.4914, 0.1559], ["B", "4e", 0.3534, 0.5237, 0.2435], ["P", "4e", 0.2451, 0.6684, 0.0875], ["P", "4e", 0.2604, 0.0901, 0.9239], ["O", "4e", 0.0164, 0.6392, 0.6271], ["O", "4e", 0.0489, 0.1991, 0.5724], ["O", "4e", 0.1581, 0.5873, 0.1318], ["O", "4e", 0.1638, 0.0197, 0.7923], ["O", "4e", 0.3593, 0.7201, 0.2492], ["O", "4e", 0.3616, 0.0558, 0.107], ["O", "4e", 0.4496, 0.0291, 0.6506], ["O", "4e", 0.5012, 0.658, 0.0497], ["O", "4e", 0.52, 0.1346, 0.9287]], "relaxed_in": "r²SCAN", "starting_structure": "a calculated one from the Materials Project"}, "ground_state": {"method": "r²SCAN", "program": "dft", "energy_above_hull_meV_per_atom": 0, "magnetic_order": "none"}, "notes_on_the_results": {"notes": ["The DFT code has no result, since this run didn't finish."]}, "run_times": {"this_calculation": ["r²SCAN single point with Bader charges, stopped by an error, 3 runs (60 atoms, 64 k-points): 4.0 to 8.5 min each on 16 vCPUs (Intel Xeon), summing to 18 min."]}}